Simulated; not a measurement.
{"formula": "C45H27EuO6", "space_group": "P1", "property": "plasma frequency and Fermi velocity", "method": {"name": "r²SCAN+rVV10", "program": "The DFT code and BoltzTraP2 26.3.1", "known_error": "In our tests on 28 metals, its plasma frequencies missed the measured ones by 13% in the median and were mostly too high, most of all in the magnets Fe and FeSn, at 1.7 and 2.6 times the measured."}, "notes": ["BoltzTraP2 interpolated the bands from 392 irreducible k-points. The sums over the Fermi surface are at 300 K, without spin–orbit coupling. The plasma frequency is Drude's, unscreened. All electrons are taken to have one mean free path λ, which isn't calculated. Correlations that make electrons heavier are left out.", "These are the figures of the magnetic order that is given, and can change much with that order.", "The remaining notes are on the crystal's structure and ground state.", "r²SCAN can make the volume of a compound of divalent Eu 5% too small. It also binds trivalent Eu too weakly, by about 0.6 eV for each Eu atom beyond its usual error, in our test against measurement."], "caution": "Some of these results are doubtful; see the notes after them.", "structure": {"cell": {"a": 3.755, "b": 15.515, "c": 15.959, "alpha": 118.33, "beta": 94.35, "gamma": 94.98}, "sites": [["Eu", "1a", 0, 0, 0], ["H", "1a", 0.0936, 0.3734, 0.8032], ["H", "1a", 0.1019, 0.8633, 0.7422], ["H", "1a", 0.1242, 0.4325, 0.5064], ["H", "1a", 0.1384, 0.7209, 0.4388], ["H", "1a", 0.2001, 0.8002, 0.2465], ["H", "1a", 0.2275, 0.8443, 0.1192], ["H", "1a", 0.2782, 0.3186, 0.5642], ["H", "1a", 0.279, 0.1481, 0.5359], ["H", "1a", 0.3357, 0.6359, 0.2209], ["H", "1a", 0.3631, 0.442, 0.1749], ["H", "1a", 0.3649, 0.2712, 0.1408], ["H", "1a", 0.3911, 0.7413, 0.7756], ["H", "1a", 0.4323, 0.8767, 0.4524], ["H", "1a", 0.4982, 0.5149, 0.0644], ["H", "1a", 0.537, 0.6163, 0.6216], ["H", "1a", 0.5953, 0.4691, 0.901], ["H", "1a", 0.6307, 0.2216, 0.9424], ["H", "1a", 0.6598, 0.582, 0.3311], ["H", "1a", 0.6681, 0.4169, 0.7338], ["H", "1a", 0.671, 0.0337, 0.2578], ["H", "1a", 0.6787, 0.0501, 0.55], ["H", "1a", 0.6815, 0.4542, 0.6002], ["H", "1a", 0.919, 0.2252, 0.6453], ["H", "1a", 0.9516, 0.3708, 0.9515], ["H", "1a", 0.9567, 0.5487, 0.4544], ["H", "1a", 0.969, 0.7168, 0.5849], ["H", "1a", 0.972, 0.0062, 0.3828], ["C", "1a", 0.1044, 0.7847, 0.5913], ["C", "1a", 0.1449, 0.1617, 0.4817], ["C", "1a", 0.1469, 0.2562, 0.4973], ["C", "1a", 0.178, 0.8671, 0.6798], ["C", "1a", 0.1971, 0.7873, 0.5081], ["C", "1a", 0.2745, 0.7478, 0.178], ["C", "1a", 0.2877, 0.7724, 0.1065], ["C", "1a", 0.3006, 0.8226, 0.9521], ["C", "1a", 0.3498, 0.6541, 0.1633], ["C", "1a", 0.352, 0.9579, 0.6908], ["C", "1a", 0.3531, 0.0418, 0.8689], ["C", "1a", 0.3593, 0.8734, 0.5155], ["C", "1a", 0.3749, 0.7042, 0.0149], ["C", "1a", 0.3773, 0.7242, 0.9376], ["C", "1a", 0.4334, 0.0449, 0.7802], ["C", "1a", 0.4371, 0.5868, 0.0767], ["C", "1a", 0.4399, 0.9608, 0.6059], ["C", "1a", 0.4444, 0.6527, 0.8464], ["C", "1a", 0.4495, 0.6089, 0.0001], ["C", "1a", 0.4496, 0.6708, 0.767], ["C", "1a", 0.482, 0.1271, 0.1707], ["C", "1a", 0.4956, 0.331, 0.2092], ["C", "1a", 0.4969, 0.4269, 0.2283], ["C", "1a", 0.5272, 0.5589, 0.8337], ["C", "1a", 0.5298, 0.5398, 0.9107], ["C", "1a", 0.5323, 0.6007, 0.681], ["C", "1a", 0.5947, 0.134, 0.7879], ["C", "1a", 0.6049, 0.049, 0.6141], ["C", "1a", 0.6078, 0.4877, 0.7427], ["C", "1a", 0.6128, 0.5083, 0.6686], ["C", "1a", 0.6539, 0.2118, 0.2644], ["C", "1a", 0.66, 0.3088, 0.2788], ["C", "1a", 0.6635, 0.5065, 0.3174], ["C", "1a", 0.6836, 0.1353, 0.7024], ["C", "1a", 0.6929, 0.2219, 0.8775], ["C", "1a", 0.8024, 0.096, 0.3243], ["C", "1a", 0.8034, 0.1931, 0.3368], ["C", "1a", 0.8259, 0.4884, 0.3859], ["C", "1a", 0.8278, 0.3901, 0.3694], ["C", "1a", 0.8581, 0.2244, 0.7103], ["C", "1a", 0.8708, 0.3051, 0.8823], ["C", "1a", 0.9528, 0.3067, 0.7979], ["C", "1a", 0.9702, 0.081, 0.3944], ["C", "1a", 0.9803, 0.2751, 0.4257], ["C", "1a", 0.9885, 0.3709, 0.4395], ["O", "1a", 0.0432, 0.8271, 0.9], ["O", "1a", 0.1551, 0.099, 0.923], ["O", "1a", 0.2237, 0.069, 0.1687], ["O", "1a", 0.4802, 0.9772, 0.8865], ["O", "1a", 0.4907, 0.9013, 0.0193], ["O", "1a", 0.5936, 0.1167, 0.0929]], "relaxed_in": "r²SCAN+rVV10", "starting_structure": "a measured one from the Crystallography Open Database"}, "values": {"plasma_frequency_eV": 0.25, "rms_fermi_velocity_1e5_m_per_s": 0.4, "resistivity_times_mean_free_path_1e-16_ohm_m2": 444, "lowest_plasma_frequency_eV": 0.02, "highest_plasma_frequency_eV": 0.43, "resistivity_times_mean_free_path_along_best_axis_1e-16_ohm_m2": 150, "resistivity_times_mean_free_path_along_worst_axis_1e-16_ohm_m2": null, "spin_polarisation_of_current_percent": 67}, "ground_state": {"method": "r²SCAN+rVV10", "program": "dft", "energy_above_hull_meV_per_atom": 173, "magnetic_order": "ferromagnetic", "kind_of_order_is_decided_in_this_method": false}, "notes_on_the_results": {"notes": ["The plasma frequency is 0.43 eV along a, 0.03 at 7° from [111] and 0.02 at 7° from [01−1], with a root mean square of 0.25.", "The resistivity times λ is 150 × 10⁻¹⁶ Ω m² along a, 15000 at 6° from [111] and 37000 at 6° from [01−1], with a harmonic mean of 444. A product of over 999 isn't given as a value, since it is only rough, and the k-mesh's noise can make it far too low.", "The mean plasma frequency is 0.23 eV for the majority spin and 0.10 eV for the minority spin, which add in squares. In these sums the two spins have 0.13 and 0.02 states per eV and atom, with root-mean-square velocities of 0.39 and 0.51 × 10⁵ m/s. With one relaxation time, the current's spin polarisation is 67%, in favour of the majority spin.", "A plasma frequency under 0.2 eV may be mostly the k-mesh's noise.", "r²SCAN+rVV10 puts europium's filled 4f states too high, so the real crystal may be a semiconductor, with no Fermi surface.", "The remaining notes are on the crystal's structure and ground state.", "The crystal's relaxation began in space group R3 with 79 atoms in the primitive cell, and didn't keep that symmetry.", "Its Eu has a moment of about 6 μB, which marks it as trivalent, or nearly so. The real trivalent ion has no moment in its ground state, since its orbital moment, which is left out here, cancels its spin. r²SCAN+rVV10 also puts its one empty majority-spin 4f level at or just above the Fermi level, which closes any real gap or makes it far too narrow.", "The magnetic order is undecided, since the lowest states are too close to rank with confidence.", "The ground state's Fermi level lies about 0.8 eV above a gap of about 0.4 eV, with 9 electrons between them for every 79 atoms, and less than 0.1 eV below a gap of about 1.8 eV, with 1 hole between them for every 79 atoms. A functional without exact exchange, or a high symmetry, can spread out a carrier that the real crystal traps. r²SCAN puts europium's filled 4f states too high, which often closes a gap, and then makes its magnetic order unreliable. In that functional the crystal's electrons nearly fill whole bands, so the real one may well be a semiconductor.", "r²SCAN+rVV10 can choose the wrong magnetic order in a metal."]}, "run_times": {"this_property": ["r²SCAN+rVV10 single point with band energies, 5 runs (79 atoms, 126 k-points, spin-polarised): from 4.4 min (bands at 55 k-points) to 8.7 min (bands at 392 k-points) on 16 vCPUs (AMD EPYC), summing to 35 min.", "BoltzTraP2, band interpolation and Boltzmann transport, 3 runs (79 atoms, 7 bands): from 2 s (55 irreducible k-points) to 2 s (392 irreducible k-points) on 4 vCPUs (Intel Xeon), summing to 6 s.", "Together these used 9.4 vCPU-hours."]}}